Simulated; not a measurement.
{"formula": "LaMg2Zn", "space_group": "F-43m", "property": "orbital make-up of the electronic states", "method": {"name": "r²SCAN, with Löwdin's projections of the states", "program": "our DFT code", "known_error": "In our tests on 61 crystals, our DFT code and VASP agreed within 0.05 eV on a centre and 1 point on a share nine times in ten, but another choice of orbitals often changes a share by 10 to 60% of itself, and typically moves a centre by 0.1 eV, or by 0.3 for an early metal's d and 0.7 for a metal's p."}, "notes": ["Our DFT code projects the states on free atoms' orbitals, made orthogonal by Löwdin's method, and our own script averages over energy, so counts and shares are approximate.", "A shell's centre is the mean energy of the middle 80% of its filled states, over all its element's atoms, and its marks are the means around their 10% and 90% points. Its count includes its share of the bonds, so a formally empty shell has one too.", "In our tests against measurement (in arXiv:1505.05245 and arXiv:2007.11150), r²SCAN put the d states of Zn and Cd 1.6 to 3.2 eV too high.", "Energies are from the Fermi level, and states are counted down to −12 eV, or −17 for La 5d and Zn 3d. A shell may have gaps between its marks, so its centre is a mean and needn't be a level. Weight in a distant band can pull a mark far out, and the centre too.", "Densities of states are of both spins, and are converged to about 5%, except beside narrow peaks and in dips. Those at the Fermi level are averaged over about 0.1 eV, so beside a steep edge they take in its tail.", "The d shell of La is wide enough to take in part of the neighbours' states, so its weight in the filled states and at the Fermi level can be too high.", "The f shell of La is empty in the free atom, so its count is mixed in from other states, and its weight in the filled states and at the Fermi level depends much on the projection."], "caution": "Some of these results are doubtful; see the notes after them.", "values": {"filled_shells": {"La 5d": {"electrons_per_atom": 3.5, "centre_eV": -1.74, "lower_mark_eV": -3.8, "upper_mark_eV": -0.5}, "La 4f": {"electrons_per_atom": 0.1, "centre_eV": -0.85, "lower_mark_eV": -2.8, "upper_mark_eV": -0.1}, "Zn 3d": {"electrons_per_atom": 10.0, "centre_eV": -7.25, "lower_mark_eV": -7.3, "upper_mark_eV": -7.2}}, "states_at_the_fermi_level_per_eV_per_atom": 0.44, "mean_states_per_eV_per_atom_in_ranges_from_the_fermi_level": {"−1.5 to 0 eV": 0.56, "−0.3 to 0 eV": 0.42, "0 to 0.3 eV": 0.5, "0 to 1.5 eV": 0.55}, "shares_at_the_fermi_level_percent": {"La 5d": 51, "La 4f": 7, "Zn 3d": 1, "the rest": 41}, "states_at_the_fermi_level_per_eV_per_atom_of_its_element": {"La 5d": 0.9, "La 4f": 0.13, "Zn 3d": 0.009}}, "structure": {"cell": {"a": 7.259}, "sites": [["La", "4a", 0, 0, 0], ["Mg", "4b", 0.5, 0.5, 0.5], ["Mg", "4c", 0.25, 0.25, 0.25], ["Zn", "4d", 0.75, 0.75, 0.75]], "relaxed_in": "r²SCAN", "starting_structure": "a calculated one from the Alexandria database"}, "ground_state": {"method": "r²SCAN", "program": "our DFT code", "energy_above_hull_meV_per_atom": 32, "magnetic_order": "none"}, "notes_on_the_results": {"notes": ["Within 1.5 eV of the Fermi level the density of states, per eV and atom and averaged over about 0.1 eV, is highest (1.30) at −1.00 eV. It stays above half of that from −1.18 to −0.78 eV. Within 1.5 eV of the Fermi level it is lowest (0.23) at +0.55 eV.", "The rest of the states lies in shells that aren't named, such as most elements' outer s, or in no orbital, as between the atoms. At the Fermi level it is so large that the named shells are a poor description. Most metals' empty p shells aren't projected on, so their neighbours' counts and shares take in part of that weight."]}, "run_times": {"this_property": ["Our DFT code, r²SCAN single point with density of states (4 atoms, 9×9×9 k-mesh, 16×16×16 k-mesh for the density of states): 20 s on 4 vCPUs (AMD EPYC)."]}}